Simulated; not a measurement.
{"formula": "Ca5Zr3F22", "space_group": "P2_12_12", "property": "Raman spectrum", "method": {"name": "harmonic modes at Γ, from force constants, Born charges and Raman tensors by perturbation theory in r²SCAN, with Placzek's formula for a powder's areas at 532 nm and 300 K, off resonance", "program": "The DFT code, with our own scripts for the modes, their symmetries and their areas", "known_error": "In our tests on 40 insulators, half of 110 measured Raman lines were met within 1.4%, and nine in ten within 7%; the line of largest area was the one that is measured strongest in 8 of 10 crystals (whose spectra we took from memory), and no efficiency was set against a measured one."}, "notes": ["Strongest means of largest area. Widths aren't calculated, and a narrow line may stand taller.", "Only a few kinds of bond are examined in naming a mode's motion, so it may also stretch others.", "Stability away from Γ wasn't calculated.", "The remaining notes are on the crystal's structure and ground state.", "The gap of a halide in r²SCAN is typically 25 to 35% too narrow, by our tests."], "values": {"lines_allowed_by_symmetry": 177, "strongest_line_cm-1": 548, "strongest_line_percent_of_area": 30, "strongest_line_efficiency_1e-9_per_cm_per_sr": 22, "total_efficiency_1e-9_per_cm_per_sr": 72, "lines": [{"frequency_cm-1": 59, "symmetry": "B3", "area_percent_of_strongest": 1, "kinetic_energy_and_motion": "F 81%"}, {"frequency_cm-1": 69, "symmetry": "B3", "area_percent_of_strongest": 2, "kinetic_energy_and_motion": "F 62%, Ca 26%"}, {"frequency_cm-1": 70, "symmetry": "B2", "area_percent_of_strongest": 4, "kinetic_energy_and_motion": "F 71%, Zr 17%"}, {"frequency_cm-1": 77, "symmetry": "B3", "area_percent_of_strongest": 2, "kinetic_energy_and_motion": "F 43%, Zr 33%, Ca 25%"}, {"frequency_cm-1": 77, "symmetry": "B2", "area_percent_of_strongest": 4, "kinetic_energy_and_motion": "F 64%, Ca 30%"}, {"frequency_cm-1": 78, "symmetry": "A", "area_percent_of_strongest": 3, "kinetic_energy_and_motion": "F 62%, Ca 36%"}, {"frequency_cm-1": 87, "symmetry": "B2", "area_percent_of_strongest": "<1", "kinetic_energy_and_motion": "F 66%, Zr 20%"}, {"frequency_cm-1": 93, "symmetry": "B3", "area_percent_of_strongest": "<1", "kinetic_energy_and_motion": "F 76%, Ca 23%"}, {"frequency_cm-1": 95, "symmetry": "B1", "area_percent_of_strongest": "<1", "kinetic_energy_and_motion": "F 79%"}, {"frequency_cm-1": 96, "symmetry": "A", "area_percent_of_strongest": "<1", "kinetic_energy_and_motion": "F 76%"}, {"frequency_cm-1": 102, "symmetry": "B1", "area_percent_of_strongest": "<1", "kinetic_energy_and_motion": "F 65%, Ca 26%"}, {"frequency_cm-1": 105, "symmetry": "B2", "area_percent_of_strongest": 1, "kinetic_energy_and_motion": "F 70%, Zr 19%"}, {"frequency_cm-1": 105, "symmetry": "A", "area_percent_of_strongest": "<1", "kinetic_energy_and_motion": "F 41%, Ca 36%, Zr 24%"}, {"frequency_cm-1": 112, "symmetry": "A", "area_percent_of_strongest": "<1", "kinetic_energy_and_motion": "F 49%, Ca 29%, Zr 23%"}, {"frequency_cm-1": 112, "symmetry": "B1", "area_percent_of_strongest": "<1", "kinetic_energy_and_motion": "F 52%, Ca 33%"}, {"frequency_cm-1": 118, "symmetry": "B2", "area_percent_of_strongest": "<1", "kinetic_energy_and_motion": "F 53%, Ca 28%, Zr 19%"}, {"frequency_cm-1": 121, "symmetry": "B2", "area_percent_of_strongest": 2, "kinetic_energy_and_motion": "F 76%"}, {"frequency_cm-1": 124, "symmetry": "A", "area_percent_of_strongest": 1, "kinetic_energy_and_motion": "F 57%, Zr 23%, Ca 20%"}, {"frequency_cm-1": 125, "symmetry": "B3", "area_percent_of_strongest": "<1", "kinetic_energy_and_motion": "F 76%, Zr 18%"}, {"frequency_cm-1": 128, "symmetry": "B2", "area_percent_of_strongest": 2, "kinetic_energy_and_motion": "Ca 48%, F 41%"}, {"frequency_cm-1": 133, "symmetry": "A", "area_percent_of_strongest": 7, "kinetic_energy_and_motion": "F 62%, Zr 23%, Ca 15%"}, {"frequency_cm-1": 134, "symmetry": "B1", "area_percent_of_strongest": "<1", "kinetic_energy_and_motion": "F 56%, Ca 24%, Zr 20%"}, {"frequency_cm-1": 136, "symmetry": "B2", "area_percent_of_strongest": "<1", "kinetic_energy_and_motion": "F 60%, Ca 35%"}, {"frequency_cm-1": 136, "symmetry": "B3", "area_percent_of_strongest": "<1", "kinetic_energy_and_motion": "F 58%, Ca 24%, Zr 18%"}, {"frequency_cm-1": 138, "symmetry": "B2", "area_percent_of_strongest": "<1", "kinetic_energy_and_motion": "Ca 49%, F 37%"}, {"frequency_cm-1": 139, "symmetry": "B3", "area_percent_of_strongest": "<1", "kinetic_energy_and_motion": "Ca 49%, F 44%"}, {"frequency_cm-1": 141, "symmetry": "B1", "area_percent_of_strongest": "<1", "kinetic_energy_and_motion": "F 48%, Ca 30%, Zr 22%"}, {"frequency_cm-1": 145, "symmetry": "A", "area_percent_of_strongest": "<1", "kinetic_energy_and_motion": "F 62%, Zr 22%, Ca 17%"}, {"frequency_cm-1": 148, "symmetry": "B2", "area_percent_of_strongest": 2, "kinetic_energy_and_motion": "F 62%, Zr 25%"}, {"frequency_cm-1": 149, "symmetry": "B3", "area_percent_of_strongest": "<1", "kinetic_energy_and_motion": "F 51%, Ca 44%"}, {"frequency_cm-1": 149, "symmetry": "B1", "area_percent_of_strongest": "<1", "kinetic_energy_and_motion": "F 68%, Zr 17%"}, {"frequency_cm-1": 155, "symmetry": "B1", "area_percent_of_strongest": "<1", "kinetic_energy_and_motion": "F 73%"}, {"frequency_cm-1": 156, "symmetry": "A", "area_percent_of_strongest": 1, "kinetic_energy_and_motion": "F 58%, Ca 29%"}, {"frequency_cm-1": 159, "symmetry": "B3", "area_percent_of_strongest": "<1", "kinetic_energy_and_motion": "F 50%, Ca 36%"}, {"frequency_cm-1": 160, "symmetry": "B3", "area_percent_of_strongest": "<1", "kinetic_energy_and_motion": "F 49%, Ca 38%"}, {"frequency_cm-1": 161, "symmetry": "A", "area_percent_of_strongest": 3, "kinetic_energy_and_motion": "F 59%, Ca 21%, Zr 20%"}, {"frequency_cm-1": 163, "symmetry": "A", "area_percent_of_strongest": 2, "kinetic_energy_and_motion": "F 75%, Ca 23%"}, {"frequency_cm-1": 163, "symmetry": "B1", "area_percent_of_strongest": "<1", "kinetic_energy_and_motion": "F 54%, Ca 29%, Zr 18%"}, {"frequency_cm-1": 166, "symmetry": "B2", "area_percent_of_strongest": "<1", "kinetic_energy_and_motion": "F 72%, Ca 23%"}, {"frequency_cm-1": 172, "symmetry": "B3", "area_percent_of_strongest": "<1", "kinetic_energy_and_motion": "F 41%, Ca 37%, Zr 22%"}, {"frequency_cm-1": 175, "symmetry": "A", "area_percent_of_strongest": 3, "kinetic_energy_and_motion": "Ca 59%, F 23%, Zr 18%"}, {"frequency_cm-1": 178, "symmetry": "B2", "area_percent_of_strongest": 2, "kinetic_energy_and_motion": "F 62%, Ca 24%"}, {"frequency_cm-1": 178, "symmetry": "B3", "area_percent_of_strongest": "<1", "kinetic_energy_and_motion": "Ca 50%, F 39%"}, {"frequency_cm-1": 179, "symmetry": "B2", "area_percent_of_strongest": "<1", "kinetic_energy_and_motion": "Ca 49%, F 45%"}, {"frequency_cm-1": 180, "symmetry": "A", "area_percent_of_strongest": "<1", "kinetic_energy_and_motion": "Ca 50%, F 45%"}, {"frequency_cm-1": 183, "symmetry": "B1", "area_percent_of_strongest": "<1", "kinetic_energy_and_motion": "F 64%, Ca 32%"}, {"frequency_cm-1": 185, "symmetry": "B3", "area_percent_of_strongest": "<1", "kinetic_energy_and_motion": "F 66%, Ca 28%"}, {"frequency_cm-1": 188, "symmetry": "B1", "area_percent_of_strongest": "<1", "kinetic_energy_and_motion": "F 70%, Ca 23%"}, {"frequency_cm-1": 189, "symmetry": "B3", "area_percent_of_strongest": "<1", "kinetic_energy_and_motion": "F 48%, Ca 32%, Zr 20%"}, {"frequency_cm-1": 191, "symmetry": "B1", "area_percent_of_strongest": "<1", "kinetic_energy_and_motion": "F 67%, Ca 25%"}, {"frequency_cm-1": 192, "symmetry": "A", "area_percent_of_strongest": 4, "kinetic_energy_and_motion": "F 69%, Ca 21%"}, {"frequency_cm-1": 192, "symmetry": "B2", "area_percent_of_strongest": "<1", "kinetic_energy_and_motion": "F 46%, Ca 32%, Zr 22%"}, {"frequency_cm-1": 193, "symmetry": "A", "area_percent_of_strongest": 4, "kinetic_energy_and_motion": "F 88%"}, {"frequency_cm-1": 195, "symmetry": "B3", "area_percent_of_strongest": "<1", "kinetic_energy_and_motion": "F 82%"}, {"frequency_cm-1": 196, "symmetry": "B1", "area_percent_of_strongest": 1, "kinetic_energy_and_motion": "F 59%, Ca 36%"}, {"frequency_cm-1": 200, "symmetry": "B1", "area_percent_of_strongest": "<1", "kinetic_energy_and_motion": "F 83%, Ca 15%"}, {"frequency_cm-1": 200, "symmetry": "B3", "area_percent_of_strongest": "<1", "kinetic_energy_and_motion": "F 75%, Ca 17%"}, {"frequency_cm-1": 204, "symmetry": "A", "area_percent_of_strongest": 6, "kinetic_energy_and_motion": "F 80%"}, {"frequency_cm-1": 206, "symmetry": "B2", "area_percent_of_strongest": 3, "kinetic_energy_and_motion": "F 62%, Ca 33%"}, {"frequency_cm-1": 208, "symmetry": "B1", "area_percent_of_strongest": "<1", "kinetic_energy_and_motion": "Ca 53%, F 46%"}, {"frequency_cm-1": 209, "symmetry": "B2", "area_percent_of_strongest": 1, "kinetic_energy_and_motion": "F 61%, Ca 30%"}, {"frequency_cm-1": 212, "symmetry": "B3", "area_percent_of_strongest": 1, "kinetic_energy_and_motion": "F 48%, Ca 45%"}, {"frequency_cm-1": 213, "symmetry": "A", "area_percent_of_strongest": 1, "kinetic_energy_and_motion": "F 71%, Ca 24%"}, {"frequency_cm-1": 216, "symmetry": "B2", "area_percent_of_strongest": "<1", "kinetic_energy_and_motion": "F 73%, Ca 22%"}, {"frequency_cm-1": 218, "symmetry": "B2", "area_percent_of_strongest": "<1", "kinetic_energy_and_motion": "F 73%, Ca 22%"}, {"frequency_cm-1": 220, "symmetry": "B3", "area_percent_of_strongest": "<1", "kinetic_energy_and_motion": "F 62%, Ca 34%"}, {"frequency_cm-1": 225, "symmetry": "B1", "area_percent_of_strongest": "<1", "kinetic_energy_and_motion": "F 89%"}, {"frequency_cm-1": 227, "symmetry": "B3", "area_percent_of_strongest": "<1", "kinetic_energy_and_motion": "F 55%, Ca 38%"}, {"frequency_cm-1": 228, "symmetry": "A", "area_percent_of_strongest": 1, "kinetic_energy_and_motion": "F 78%"}, {"frequency_cm-1": 228, "symmetry": "B1", "area_percent_of_strongest": 7, "kinetic_energy_and_motion": "F 70%, Ca 27%"}, {"frequency_cm-1": 230, "symmetry": "B2", "area_percent_of_strongest": "<1", "kinetic_energy_and_motion": "F 58%, Ca 41%"}, {"frequency_cm-1": 233, "symmetry": "B3", "area_percent_of_strongest": "<1", "kinetic_energy_and_motion": "F 67%, Ca 29%"}, {"frequency_cm-1": 235, "symmetry": "A", "area_percent_of_strongest": 1, "kinetic_energy_and_motion": "F 57%, Ca 41%"}, {"frequency_cm-1": 241, "symmetry": "B2", "area_percent_of_strongest": "<1", "kinetic_energy_and_motion": "F 48%, Ca 46%"}, {"frequency_cm-1": 242, "symmetry": "B3", "area_percent_of_strongest": "<1", "kinetic_energy_and_motion": "F 53%, Ca 35%"}, {"frequency_cm-1": 246, "symmetry": "B2", "area_percent_of_strongest": "<1", "kinetic_energy_and_motion": "Ca 58%, F 38%"}, {"frequency_cm-1": 247, "symmetry": "B1", "area_percent_of_strongest": "<1", "kinetic_energy_and_motion": "F 71%, Ca 19%"}, {"frequency_cm-1": 253, "symmetry": "B2", "area_percent_of_strongest": "<1", "kinetic_energy_and_motion": "F 73%, Zr 18%"}, {"frequency_cm-1": 254, "symmetry": "B3", "area_percent_of_strongest": 1, "kinetic_energy_and_motion": "F 69%, Ca 19%"}, {"frequency_cm-1": 254, "symmetry": "B1", "area_percent_of_strongest": "<1", "kinetic_energy_and_motion": "F 42%, Ca 37%, Zr 21%"}, {"frequency_cm-1": 255, "symmetry": "A", "area_percent_of_strongest": "<1", "kinetic_energy_and_motion": "F 67%, Ca 19%"}, {"frequency_cm-1": 256, "symmetry": "A", "area_percent_of_strongest": 2, "kinetic_energy_and_motion": "F 79%"}, {"frequency_cm-1": 259, "symmetry": "B1", "area_percent_of_strongest": "<1", "kinetic_energy_and_motion": "F 52%, Ca 42%"}, {"frequency_cm-1": 261, "symmetry": "B2", "area_percent_of_strongest": "<1", "kinetic_energy_and_motion": "F 74%, Ca 22%"}, {"frequency_cm-1": 267, "symmetry": "B3", "area_percent_of_strongest": "<1", "kinetic_energy_and_motion": "F 78%, Ca 17%"}, {"frequency_cm-1": 268, "symmetry": "A", "area_percent_of_strongest": "<1", "kinetic_energy_and_motion": "F 84%"}, {"frequency_cm-1": 270, "symmetry": "B3", "area_percent_of_strongest": "<1", "kinetic_energy_and_motion": "F 73%, Ca 15%"}, {"frequency_cm-1": 275, "symmetry": "B2", "area_percent_of_strongest": "<1", "kinetic_energy_and_motion": "F 66%, Ca 26%"}, {"frequency_cm-1": 276, "symmetry": "B1", "area_percent_of_strongest": 1, "kinetic_energy_and_motion": "F 82%"}, {"frequency_cm-1": 277, "symmetry": "B3", "area_percent_of_strongest": "<1", "kinetic_energy_and_motion": "F 88%"}, {"frequency_cm-1": 278, "symmetry": "A", "area_percent_of_strongest": 10, "kinetic_energy_and_motion": "F 93%"}, {"frequency_cm-1": 282, "symmetry": "B3", "area_percent_of_strongest": "<1", "kinetic_energy_and_motion": "F 76%, Ca 17%"}, {"frequency_cm-1": 285, "symmetry": "B2", "area_percent_of_strongest": "<1", "kinetic_energy_and_motion": "F 69%, Ca 16%"}, {"frequency_cm-1": 288, "symmetry": "B1", "area_percent_of_strongest": 2, "kinetic_energy_and_motion": "F 86%"}, {"frequency_cm-1": 289, "symmetry": "A", "area_percent_of_strongest": 5, "kinetic_energy_and_motion": "F 92%"}, {"frequency_cm-1": 290, "symmetry": "B1", "area_percent_of_strongest": 3, "kinetic_energy_and_motion": "F 77%, Zr 16%"}, {"frequency_cm-1": 291, "symmetry": "B2", "area_percent_of_strongest": "<1", "kinetic_energy_and_motion": "F 57%, Ca 40%"}, {"frequency_cm-1": 299, "symmetry": "A", "area_percent_of_strongest": "<1", "kinetic_energy_and_motion": "F 97%"}, {"frequency_cm-1": 301, "symmetry": "B2", "area_percent_of_strongest": "<1", "kinetic_energy_and_motion": "F 83%"}, {"frequency_cm-1": 302, "symmetry": "B1", "area_percent_of_strongest": 1, "kinetic_energy_and_motion": "F 84%"}, {"frequency_cm-1": 304, "symmetry": "B2", "area_percent_of_strongest": 1, "kinetic_energy_and_motion": "F 69%, Zr 24%"}, {"frequency_cm-1": 305, "symmetry": "B3", "area_percent_of_strongest": 2, "kinetic_energy_and_motion": "F 86%"}, {"frequency_cm-1": 309, "symmetry": "A", "area_percent_of_strongest": 2, "kinetic_energy_and_motion": "F 88%"}, {"frequency_cm-1": 312, "symmetry": "B3", "area_percent_of_strongest": 2, "kinetic_energy_and_motion": "F 72%, Zr 16%"}, {"frequency_cm-1": 313, "symmetry": "B3", "area_percent_of_strongest": "<1", "kinetic_energy_and_motion": "F 75%, Ca 22%"}, {"frequency_cm-1": 314, "symmetry": "B1", "area_percent_of_strongest": "<1", "kinetic_energy_and_motion": "F 97%"}, {"frequency_cm-1": 315, "symmetry": "A", "area_percent_of_strongest": 2, "kinetic_energy_and_motion": "F 96%"}, {"frequency_cm-1": 318, "symmetry": "B1", "area_percent_of_strongest": "<1", "kinetic_energy_and_motion": "F 88%"}, {"frequency_cm-1": 318, "symmetry": "B2", "area_percent_of_strongest": 1, "kinetic_energy_and_motion": "F 70%, Ca 26%"}, {"frequency_cm-1": 323, "symmetry": "B1", "area_percent_of_strongest": "<1", "kinetic_energy_and_motion": "F 92%"}, {"frequency_cm-1": 324, "symmetry": "A", "area_percent_of_strongest": 2, "kinetic_energy_and_motion": "F 91%"}, {"frequency_cm-1": 325, "symmetry": "B2", "area_percent_of_strongest": 1, "kinetic_energy_and_motion": "F 74%, Ca 16%"}, {"frequency_cm-1": 329, "symmetry": "B3", "area_percent_of_strongest": "<1", "kinetic_energy_and_motion": "F 74%, Ca 17%"}, {"frequency_cm-1": 331, "symmetry": "A", "area_percent_of_strongest": "<1", "kinetic_energy_and_motion": "F 86%"}, {"frequency_cm-1": 333, "symmetry": "B2", "area_percent_of_strongest": 2, "kinetic_energy_and_motion": "F 84%"}, {"frequency_cm-1": 333, "symmetry": "B1", "area_percent_of_strongest": "<1", "kinetic_energy_and_motion": "F 81%, Zr 17%"}, {"frequency_cm-1": 335, "symmetry": "B3", "area_percent_of_strongest": "<1", "kinetic_energy_and_motion": "F 63%, Ca 19%, Zr 19%"}, {"frequency_cm-1": 340, "symmetry": "B2", "area_percent_of_strongest": 2, "kinetic_energy_and_motion": "F 87%"}, {"frequency_cm-1": 344, "symmetry": "B3", "area_percent_of_strongest": "<1", "kinetic_energy_and_motion": "F 82%"}, {"frequency_cm-1": 344, "symmetry": "A", "area_percent_of_strongest": 1, "kinetic_energy_and_motion": "F 91%"}, {"frequency_cm-1": 347, "symmetry": "B3", "area_percent_of_strongest": 1, "kinetic_energy_and_motion": "F 70%, Ca 16%"}, {"frequency_cm-1": 349, "symmetry": "B1", "area_percent_of_strongest": 2, "kinetic_energy_and_motion": "F 95%"}, {"frequency_cm-1": 351, "symmetry": "B2", "area_percent_of_strongest": 2, "kinetic_energy_and_motion": "F 73%, Zr 17%"}, {"frequency_cm-1": 354, "symmetry": "B2", "area_percent_of_strongest": 3, "kinetic_energy_and_motion": "F 86%"}, {"frequency_cm-1": 354, "symmetry": "B3", "area_percent_of_strongest": 5, "kinetic_energy_and_motion": "F 83%"}, {"frequency_cm-1": 357, "symmetry": "A", "area_percent_of_strongest": "<1", "kinetic_energy_and_motion": "F 79%"}, {"frequency_cm-1": 359, "symmetry": "B2", "area_percent_of_strongest": 2, "kinetic_energy_and_motion": "F 84%"}, {"frequency_cm-1": 360, "symmetry": "B3", "area_percent_of_strongest": "<1", "kinetic_energy_and_motion": "F 88%"}, {"frequency_cm-1": 362, "symmetry": "B1", "area_percent_of_strongest": "<1", "kinetic_energy_and_motion": "F 90%"}, {"frequency_cm-1": 366, "symmetry": "A", "area_percent_of_strongest": 2, "kinetic_energy_and_motion": "F 82%"}, {"frequency_cm-1": 367, "symmetry": "B1", "area_percent_of_strongest": "<1", "kinetic_energy_and_motion": "F 97%"}, {"frequency_cm-1": 370, "symmetry": "B1", "area_percent_of_strongest": "<1", "kinetic_energy_and_motion": "F 90%"}, {"frequency_cm-1": 372, "symmetry": "B3", "area_percent_of_strongest": "<1", "kinetic_energy_and_motion": "F 86%"}, {"frequency_cm-1": 372, "symmetry": "B1", "area_percent_of_strongest": "<1", "kinetic_energy_and_motion": "F 90%"}, {"frequency_cm-1": 375, "symmetry": "A", "area_percent_of_strongest": "<1", "kinetic_energy_and_motion": "F 88%"}, {"frequency_cm-1": 380, "symmetry": "B2", "area_percent_of_strongest": "<1", "kinetic_energy_and_motion": "F 79%"}, {"frequency_cm-1": 382, "symmetry": "A", "area_percent_of_strongest": 8, "kinetic_energy_and_motion": "F 83%"}, {"frequency_cm-1": 390, "symmetry": "B3", "area_percent_of_strongest": 1, "kinetic_energy_and_motion": "F 91%; stretches Zr–F"}, {"frequency_cm-1": 393, "symmetry": "A", "area_percent_of_strongest": 4, "kinetic_energy_and_motion": "F 93%; stretches Zr–F"}, {"frequency_cm-1": 394, "symmetry": "B1", "area_percent_of_strongest": "<1", "kinetic_energy_and_motion": "F 92%; stretches Zr–F"}, {"frequency_cm-1": 396, "symmetry": "B2", "area_percent_of_strongest": "<1", "kinetic_energy_and_motion": "F 90%; stretches Zr–F"}, {"frequency_cm-1": 399, "symmetry": "B2", "area_percent_of_strongest": "<1", "kinetic_energy_and_motion": "F 96%; stretches Zr–F"}, {"frequency_cm-1": 401, "symmetry": "B3", "area_percent_of_strongest": 2, "kinetic_energy_and_motion": "F 91%"}, {"frequency_cm-1": 404, "symmetry": "A", "area_percent_of_strongest": 7, "kinetic_energy_and_motion": "F 89%"}, {"frequency_cm-1": 409, "symmetry": "B3", "area_percent_of_strongest": "<1", "kinetic_energy_and_motion": "F 95%; stretches Zr–F"}, {"frequency_cm-1": 411, "symmetry": "B2", "area_percent_of_strongest": 1, "kinetic_energy_and_motion": "F 91%; stretches Zr–F"}, {"frequency_cm-1": 412, "symmetry": "B1", "area_percent_of_strongest": 2, "kinetic_energy_and_motion": "F 93%; stretches Zr–F"}, {"frequency_cm-1": 417, "symmetry": "A", "area_percent_of_strongest": "<1", "kinetic_energy_and_motion": "F 97%; stretches Zr–F"}, {"frequency_cm-1": 418, "symmetry": "B2", "area_percent_of_strongest": 1, "kinetic_energy_and_motion": "F 95%; stretches Zr–F"}, {"frequency_cm-1": 421, "symmetry": "B3", "area_percent_of_strongest": 2, "kinetic_energy_and_motion": "F 87%; stretches Zr–F"}, {"frequency_cm-1": 423, "symmetry": "B1", "area_percent_of_strongest": 2, "kinetic_energy_and_motion": "F 97%; stretches Zr–F"}, {"frequency_cm-1": 426, "symmetry": "B2", "area_percent_of_strongest": "<1", "kinetic_energy_and_motion": "F 88%; stretches Zr–F"}, {"frequency_cm-1": 426, "symmetry": "B1", "area_percent_of_strongest": "<1", "kinetic_energy_and_motion": "F 94%; stretches Zr–F"}, {"frequency_cm-1": 432, "symmetry": "B3", "area_percent_of_strongest": "<1", "kinetic_energy_and_motion": "F 92%; stretches Zr–F"}, {"frequency_cm-1": 434, "symmetry": "A", "area_percent_of_strongest": 1, "kinetic_energy_and_motion": "F 98%; stretches Zr–F"}, {"frequency_cm-1": 443, "symmetry": "B2", "area_percent_of_strongest": 1, "kinetic_energy_and_motion": "F 84%, Zr 16%; stretches Zr–F"}, {"frequency_cm-1": 444, "symmetry": "B2", "area_percent_of_strongest": 1, "kinetic_energy_and_motion": "F 91%; stretches Zr–F"}, {"frequency_cm-1": 445, "symmetry": "A", "area_percent_of_strongest": "<1", "kinetic_energy_and_motion": "F 72%, Zr 26%; stretches Zr–F"}, {"frequency_cm-1": 449, "symmetry": "B1", "area_percent_of_strongest": "<1", "kinetic_energy_and_motion": "F 89%; stretches Zr–F"}, {"frequency_cm-1": 450, "symmetry": "B3", "area_percent_of_strongest": "<1", "kinetic_energy_and_motion": "F 79%, Zr 19%; stretches Zr–F"}, {"frequency_cm-1": 454, "symmetry": "A", "area_percent_of_strongest": 2, "kinetic_energy_and_motion": "F 86%; stretches Zr–F"}, {"frequency_cm-1": 462, "symmetry": "B3", "area_percent_of_strongest": 2, "kinetic_energy_and_motion": "F 80%, Zr 19%; stretches Zr–F"}, {"frequency_cm-1": 470, "symmetry": "B3", "area_percent_of_strongest": "<1", "kinetic_energy_and_motion": "F 77%, Zr 20%; stretches Zr–F"}, {"frequency_cm-1": 473, "symmetry": "B1", "area_percent_of_strongest": 1, "kinetic_energy_and_motion": "F 81%, Zr 17%; stretches Zr–F"}, {"frequency_cm-1": 477, "symmetry": "A", "area_percent_of_strongest": 2, "kinetic_energy_and_motion": "F 82%, Zr 16%; stretches Zr–F"}, {"frequency_cm-1": 477, "symmetry": "B2", "area_percent_of_strongest": "<1", "kinetic_energy_and_motion": "F 79%, Zr 19%; stretches Zr–F"}, {"frequency_cm-1": 479, "symmetry": "B1", "area_percent_of_strongest": "<1", "kinetic_energy_and_motion": "F 88%; stretches Zr–F"}, {"frequency_cm-1": 481, "symmetry": "B2", "area_percent_of_strongest": "<1", "kinetic_energy_and_motion": "F 79%, Zr 19%; stretches Zr–F"}, {"frequency_cm-1": 497, "symmetry": "B3", "area_percent_of_strongest": "<1", "kinetic_energy_and_motion": "F 82%; stretches Zr–F"}, {"frequency_cm-1": 510, "symmetry": "A", "area_percent_of_strongest": 16, "kinetic_energy_and_motion": "F 84%; stretches Zr–F"}, {"frequency_cm-1": 533, "symmetry": "B1", "area_percent_of_strongest": "<1", "kinetic_energy_and_motion": "F 75%, Zr 22%; stretches Zr–F"}, {"frequency_cm-1": 548, "symmetry": "A", "area_percent_of_strongest": 100, "kinetic_energy_and_motion": "F 91%; stretches Zr–F"}, {"frequency_cm-1": 562, "symmetry": "B2", "area_percent_of_strongest": "<1", "kinetic_energy_and_motion": "F 96%; stretches Zr–F"}, {"frequency_cm-1": 567, "symmetry": "B1", "area_percent_of_strongest": "<1", "kinetic_energy_and_motion": "F 92%; stretches Zr–F"}, {"frequency_cm-1": 571, "symmetry": "B3", "area_percent_of_strongest": "<1", "kinetic_energy_and_motion": "F 93%; stretches Zr–F"}, {"frequency_cm-1": 586, "symmetry": "B1", "area_percent_of_strongest": "<1", "kinetic_energy_and_motion": "F 94%; stretches Zr–F"}, {"frequency_cm-1": 589, "symmetry": "A", "area_percent_of_strongest": "<1", "kinetic_energy_and_motion": "F 98%; stretches Zr–F"}], "optical_modes_by_where_symmetry_allows_them": {"Raman": "43A", "Raman and infrared": "42B1 + 46B2 + 46B3"}, "mean_electronic_permittivity": 2.47}, "structure": {"cell": {"a": 7.387, "b": 9.993, "c": 9.893}, "sites": [["Ca", "2a", 0, 0, 0.0183], ["Ca", "2a", 0, 0, 0.4621], ["Ca", "2b", 0, 0.5, 0.9409], ["Ca", "4c", 0.2366, 0.2885, 0.2475], ["Zr", "2b", 0, 0.5, 0.5392], ["Zr", "4c", 0.2475, 0.2123, 0.7772], ["F", "4c", 0.0037, 0.1971, 0.8788], ["F", "4c", 0.0167, 0.6552, 0.1204], ["F", "4c", 0.0574, 0.8506, 0.2904], ["F", "4c", 0.0647, 0.1528, 0.6291], ["F", "4c", 0.0818, 0.6165, 0.3709], ["F", "4c", 0.0887, 0.3905, 0.7139], ["F", "4c", 0.2166, 0.0093, 0.8296], ["F", "4c", 0.2215, 0.6111, 0.605], ["F", "4c", 0.2254, 0.3939, 0.4684], ["F", "4c", 0.2385, 0.1127, 0.1053], ["F", "4c", 0.2409, 0.8515, 0.0671]], "relaxed_in": "r²SCAN", "starting_structure": "a measured one from the Crystallography Open Database"}, "ground_state": {"method": "r²SCAN", "program": "dft", "energy_above_hull_meV_per_atom": 0, "magnetic_order": "none"}, "notes_on_the_results": {"notes": ["In the vibration at 548 cm⁻¹, with the largest move of an atom taken as 0.1 Å, the first-order changes of length include −0.05 to +0.12 Å for Zr–F (2.07 to 2.22 Å long, and changing most at 2.07) and −0.06 to +0.02 Å for Ca–F (2.25 to 2.61 Å long, and changing most at 2.32).", "For the three strongest lines, the sites with at least 15% of the kinetic energy are: F1 (25%) and F11 (20%) in the A line at 548 cm⁻¹; F4 (34%) in the A line at 510 cm⁻¹; none in the A line at 278 cm⁻¹. An element's sites are numbered in the structure's order.", "Polar modes are given at their transverse frequencies, with only the Raman area that is scattered within about 15 cm⁻¹ of those. Their longitudinal and oblique waves scatter at other frequencies, up to 604 cm⁻¹, and are left out of the lines, the total and the shares."]}, "run_times": {"this_property": ["r²SCAN DFPT Γ-point phonons, permittivity and Born charges with their ground state (60 atoms, 3×3×3 k-mesh, further k-points of its own for the field's response): 12 min on 16 vCPUs (Intel Xeon).", "r²SCAN DFPT Raman tensors and χ⁽²⁾ with their ground state (60 atoms, 12 k-points, further k-points of its own for the field's response): 3.8 min on 16 vCPUs (Intel Xeon).", "Together these used 4.1 vCPU-hours."]}}